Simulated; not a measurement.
{"formula": "CuInGeS4", "space_group": "I-4", "property": "effective masses", "method": {"name": "r²SCAN without spin–orbit coupling or phonons, as the bare bands' conductivity masses, averaged over each edge's carriers at 300 K", "program": "The DFT code and BoltzTraP2 26.3.1", "known_error": "In our tests against HSE06 with spin–orbit coupling, r²SCAN's mean masses were 8% off for the electrons of 12 semiconductors and 13% off for the holes of nine, which were mostly too light."}, "notes": ["A carrier's mass is the harmonic mean over directions.", "The distance to the next band is the least at one k-point, among the states within 0.1 eV of the edge.", "Spin–orbit coupling splits a degenerate valence top, and can make the holes' density-of-states mass lighter.", "The remaining notes are on the crystal's structure and ground state.", "r²SCAN puts Cu's and Ag's filled d levels too high, so such a compound's gap is typically 0.6 to 1.1 eV too narrow, and can close."], "structure": {"cell": {"a": 5.573, "c": 10.092}, "sites": [["Cu", "2a", 0, 0, 0], ["In", "2b", 0, 0, 0.5], ["Ge", "2c", 0, 0.5, 0.25], ["S", "8g", 0.2264, 0.2444, 0.1342]], "relaxed_in": "r²SCAN", "starting_structure": "a calculated one from the Materials Project"}, "values": {"electron_mass_mₑ": 0.25, "electron_masses_by_direction_mₑ": {"in the ab plane": 0.23, "along c": 0.31}, "electron_density_of_states_mass_mₑ": 0.24, "effective_density_of_conduction_states_at_300_K_per_cm3": 3e+18, "conduction_bottom_at": "Γ", "distance_to_the_next_conduction_band_eV": 1.12, "hole_mass_mₑ": 1.5, "hole_masses_by_direction_mₑ": {"in the ab plane": 1.4, "along c": 1.8}, "hole_density_of_states_mass_mₑ": 2.9, "effective_density_of_valence_states_at_300_K_per_cm3": 1.2e+20, "valence_top_at": "Γ", "distance_to_the_next_valence_band_eV": 0.0}, "ground_state": {"method": "r²SCAN", "program": "dft", "energy_above_hull_meV_per_atom": 0, "magnetic_order": "none"}, "notes_on_the_results": {"notes": ["Two bands meet at the valence top."]}, "run_times": {"this_property": ["r²SCAN single point with band energies, 2 runs (7 atoms, 4×4×4 k-mesh): 13 s (bands at 59 k-points) and 14 s (bands at 67 k-points) on 4 vCPUs (AMD EPYC).", "r²SCAN single point with band energies, 4 runs (7 atoms, 4×4×4 k-mesh): from 7 s (bands at 265 k-points) to 16 s (bands at 288 k-points) on 16 vCPUs (AMD EPYC), summing to 44 s.", "BoltzTraP2, band interpolation and Boltzmann transport (7 atoms, 4 bands, 647 irreducible k-points): 32 s on 4 vCPUs (AMD EPYC).", "Together these used 16 vCPU-minutes."]}}